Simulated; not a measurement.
{"formula": "NpSe4Cl6", "space_group": "P-1", "property": "effective masses", "method": {"name": "r²SCAN+rVV10 without spin–orbit coupling or phonons, as the bare bands' conductivity masses, averaged over each edge's carriers at 300 K", "program": "The DFT code and BoltzTraP2 26.3.1", "known_error": "We have no test on magnets or on crystals of molecules or on bands as narrow as its electrons' and holes', whose masses depend strongly on the functional, and whose real carriers often hop as small polarons."}, "notes": ["A carrier's mass is the harmonic mean over directions.", "The distance to the next band is the least at one k-point, among the states within 0.1 eV of the edge.", "A density-of-states mass is that of one band with both spins which would hold as many carriers.", "The moments are held in their order, which a real crystal may have lost at 300 K. Another order, even of nearly the same energy, can halve or double a heavy mass.", "In reality an actinide's 5f bands are much changed by spin–orbit coupling and by correlation, which are left out, so the figures for any edge that is made of them are only a rough guide.", "Coordinates of k are in the reciprocal axes of the conventional cell.", "The remaining notes are on the crystal's structure and ground state.", "A partly filled 5f shell has several states in r²SCAN, and a calculation can end in one that is up to 0.1 eV per atom above the lowest, with another gap and another ranking of the magnetic orders.", "The ground state's moments on neptunium are the spins alone, without the orbital moments that spin–orbit coupling brings. The real moments on neptunium, and their order, may be quite different, or they may vanish.", "r²SCAN puts the filled 5f levels of neptunium too high and the empty ones too low, so the real gap may be much wider than r²SCAN's, as it was by 1.5 to 2 eV in our tests of three dioxides.", "With spin–orbit coupling a gap in r²SCAN+rVV10 is usually too narrow, so it needn't be nearer the real one than the gap without.", "r²SCAN+rVV10 can choose the wrong magnetic order, or give one to a crystal that really has none."], "caution": "Some of these results are doubtful; see the notes after them.", "structure": {"cell": {"a": 7.297, "b": 7.206, "c": 8.131, "alpha": 96.93, "beta": 111.27, "gamma": 119.94}, "sites": [["Np", "1a", 0, 0, 0], ["Se", "2i", 0.1379, 0.762, 0.5026], ["Se", "2i", 0.2389, 0.5822, 0.6969], ["Cl", "2i", 0.2188, 0.1921, 0.8105], ["Cl", "2i", 0.2678, 0.3949, 0.2666], ["Cl", "2i", 0.3263, 0.9193, 0.1535]], "relaxed_in": "r²SCAN+rVV10", "starting_structure": "a guess, made by putting other elements into another crystal's structure, and relaxing or resizing it with learned potentials"}, "values": {"electron_mass_mₑ": 6.5, "electron_masses_by_direction_mₑ": {"at 20° from c": 3.4, "at 19° from [111]": 7.7, "at 4° from [1−10]": 29}, "electron_density_of_states_mass_mₑ": 5.5, "effective_density_of_conduction_states_at_300_K_per_cm3": 3.2e+20, "conduction_bottom_at": "zone-boundary point k = (0.5, 0, 0)", "distance_to_the_next_conduction_band_of_its_spin_eV": 0.88, "distance_to_the_conduction_bottom_of_the_other_spin_eV": 0.02, "hole_mass_mₑ": 12, "hole_masses_by_direction_mₑ": {"at 15° from [01−1]": 8.4, "at 25° from the normal to the bc plane": 12, "at 6° from [1−1−1]": 21}, "hole_density_of_states_mass_mₑ": 6.5, "effective_density_of_valence_states_at_300_K_per_cm3": 4.2e+20, "valence_top_at": "zone-boundary point k = (0.5, −0.5, 0)", "distance_to_the_next_valence_band_of_its_spin_eV": 0.0, "distance_to_the_valence_top_of_the_other_spin_eV": 0.89}, "ground_state": {"method": "r²SCAN+rVV10", "program": "dft", "energy_above_hull_meV_per_atom": 0, "magnetic_order": "ferromagnetic", "kind_of_order_is_decided_in_this_method": false}, "notes_on_the_results": {"notes": ["HSE06 puts the valence top at zone-boundary point k = (0, 0, 0.5), so the holes' masses may differ from these.", "The gap of these bands, 0.75 eV, is well under HSE06's, 1.88, so their edges may be other states than the real ones, or have other shapes.", "The remaining notes are on the crystal's structure and ground state.", "The crystal's relaxation moved far from the starting structure.", "The magnetic order is undecided, since the lowest states are too close to rank with confidence. The spins lie 7.2 Å or more apart and hardly couple, so they would be paramagnetic at all but the lowest temperatures.", "The gap depends on the order: in r²SCAN+rVV10 and on the same k-points, another state, with opposed spins and no net moment, has a gap that is 0.05 eV wider."]}, "run_times": {"this_property": ["r²SCAN+rVV10 single point with band energies, 4 runs (11 atoms, 150 k-points, spin-polarised): from 5.7 min (bands at 320 k-points) to 8.8 min (bands at 92 k-points) on 16 vCPUs (Intel Xeon), summing to 27 min.", "BoltzTraP2, band interpolation and Boltzmann transport (11 atoms, 5 bands, 358 irreducible k-points): 5 s on 4 vCPUs (AMD EPYC).", "Together these used 7.2 vCPU-hours."]}}